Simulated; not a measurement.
{"formula": "BaGe2F6", "space_group": "C2/c", "property": "surface energy and band edges", "of": {"face": "(1 1 -1)", "termination": "F, with F (out of GeF) at 0.79 Å, Ge (out of GeF) at 1.06 Å and F at 2.53 Å beneath it as cut"}, "method": {"name": "r²SCAN on a slab, with HSE06 for the band edges that are marked so", "program": "dft", "known_error": "In our tests on ten faces, ionisation energies were on average 0.4 eV off in HSE06 and 0.8 in r²SCAN, and up to 1.1 and 1.7 too low (MgO), and seven faces' affinities 0.3 and 0.4 eV off on average, and up to 0.9 and 1.2; the surface energy is untested."}, "notes": ["The cut isn't flat, but goes round some atoms.", "The cut breaks 7.3 Ba–F (2.66 to 2.70 Å) bonds per nm², for the two new faces together.", "The slab is bare and stoichiometric. A learned potential (PET-OMat) chose its cut and starting positions, from which r²SCAN relaxed it, with its middle held. A reconstruction may have been missed.", "The remaining notes are on the crystal's structure and ground state.", "The gap of a halide in r²SCAN is typically 25 to 35% too narrow, by our tests."], "caution": "Some of these results are doubtful; see the notes after them.", "structure": {"cell": {"a": 11.579, "b": 8.097, "c": 8.505, "beta": 126.75}, "sites": [["Ba", "4e", 0, 0.1492, 0.25], ["Ge", "8f", 0.1665, 0.3982, 0.7481], ["F", "8f", 0.1075, 0.3884, 0.1582], ["F", "8f", 0.141, 0.031, 0.0837], ["F", "8f", 0.1976, 0.3661, 0.5592]], "relaxed_in": "r²SCAN", "starting_structure": "a calculated one from the Alexandria database", "slab": {"atoms": 54, "thickness_A": 17.5, "surface_cell": {"a": 7.06, "b": 7.96, "gamma": 102.7}}}, "values": {"surface_energy_J_per_m2": 0.24, "ionisation_energy_eV": 6.79, "electron_affinity_eV": 1.79, "ionisation_energy_hse06_eV": 7.18, "electron_affinity_hse06_eV": 1.44, "gap_at_face_eV": 5.0, "tensile_surface_stress_averaged_over_directions_N_per_m": 0.3, "outer_atoms_move_out_from_slab_middle_A": {"F": -1.0}}, "ground_state": {"method": "r²SCAN", "program": "dft", "energy_above_hull_meV_per_atom": 60, "magnetic_order": "none"}, "notes_on_the_results": {"notes": ["Relaxing moves F atoms by up to 2.5 Å, so the values are of a face that has rearranged, and may no longer end as it was cut.", "Another cut of this face gives 0.29 J/m²."]}, "run_times": {"this_property": ["The learned potential PET-OMat, first guess at the structure, which DFT may not use (18 atoms): 8 s on 4 vCPUs (AMD EPYC).", "The learned potential PET-OMat, screening and relaxations of candidate slabs, 4 runs: from 1.7 min (at most 128 atoms, 1 face) to 11 min (at most 128 atoms, 14 faces) on 16 vCPUs (AMD EPYC), summing to 22 min.", "r²SCAN relaxation in a fixed cell, 10 runs (9 k-points, cell with vacuum): from 13 s (36 atoms, 7 steps) to 85 s (36 atoms, 10 steps) on 16 vCPUs, summing to 7.5 min.", "r²SCAN single point, 10 runs (9 k-points, cell with vacuum): from 9 s (36 atoms) to 35 s (54 atoms) on 16 vCPUs, summing to 3.9 min.", "r²SCAN single point, 8 runs: from 16 s (18 atoms, 36 k-points) to 42 s (36 atoms, 4 k-points, cell with vacuum) on 4 vCPUs (Intel Xeon), summing to 3.8 min.", "r²SCAN single point with band energies, 5 runs (54 atoms, 9 k-points, bands at 20 k-points, cell with vacuum): 25 s to 2.1 min each on 16 vCPUs, summing to 6.4 min.", "r²SCAN single point with band energies, 2 runs (18 atoms, bands at 1 k-point): 13 s (16 k-points) and 13 s (3×3×3 k-mesh) on 4 vCPUs (Intel Xeon).", "HSE06 single point with band energies (18 atoms, 16 k-points, bands at 2 k-points): 19 s on 16 vCPUs (Intel Xeon).", "HSE06 single point, 5 runs (36 atoms, 4 k-points, cell with vacuum): 23 to 61 s each on 16 vCPUs, summing to 3.8 min.", "Together these used 12 vCPU-hours.", "These runs were for 5 cuts of its faces together."]}}